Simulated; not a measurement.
{"formula": "Li7VN4", "space_group": "P4_2/nmc", "property": "refractive index and optical absorption", "method": {"name": "r²SCAN by independent particles, moved to HSE06's gap, without excitons, local fields, phonons or spin–orbit coupling", "program": "dft", "known_error": "In our tests on 54 crystals with direct gaps over 1.2 eV, it missed the refractive index measured below the gap by 3% on average, while Abbe numbers were about a quarter too high, and absorption near the edge was often only half the measured."}, "notes": ["The onsets share the error of HSE06's gap. In our tests on 150 semiconductors to which it gave 1 to 4 eV, HSE06 missed the measured gap by 0.3 eV on average, and was up to about 1 eV too narrow in ionic ones.", "The remaining notes are on the crystal's structure and ground state.", "A real form can lie above another if it is made at high pressure or temperature. DFT can also misrank two forms, as r²SCAN puts rutile above anatase, and hcp Co above bcc.", "The gap in r²SCAN is typically 20 to 30% too narrow, by our tests."], "caution": "The crystal's structure or ground state is in some doubt; see the notes after the results.", "structure": {"origin_choice": 2, "cell": {"a": 6.708, "c": 4.841}, "sites": [["Li", "2a", 0.75, 0.25, 0.75], ["Li", "4d", 0.25, 0.25, 0.1696], ["Li", "8f", 0.0136, 0.9864, 0.25], ["V", "2b", 0.75, 0.25, 0.25], ["N", "8g", 0.25, 0.5251, 0.9623]], "relaxed_in": "r²SCAN", "starting_structure": "a measured one from the Crystallography Open Database"}, "values": {"refractive_index_at_long_wavelengths": 2.19, "electronic_permittivity": 4.82, "refractive_index_at_589_nm": 2.29, "refractive_index_at_589_nm_by_polarisation": {"across c": 2.3, "along c": 2.25}, "birefringence_at_long_wavelengths": 0.043, "birefringence_at_589_nm": 0.051, "abbe_number": 18, "onset_of_direct_absorption_at_1_per_μm_eV": 4.13, "onset_above_band_gap_eV": 0.66, "onset_of_direct_absorption_at_10_per_μm_eV": 4.29, "direct_absorption_at_589_nm_per_μm": 0, "efficiency_of_an_ideal_solar_cell_0.5_μm_thick_by_direct_absorption_percent": 0.0}, "ground_state": {"method": "r²SCAN", "program": "dft", "energy_above_hull_meV_per_atom": 8, "magnetic_order": "none"}, "notes_on_the_results": {"notes": ["Every transition is moved up by 0.85 eV, which makes the least direct gap 3.47 eV, as in HSE06. That is also its band gap.", "The transition across r²SCAN's least direct gap, at Γ, is forbidden or nearly so: its Kane energy 2|p|²/m is under 0.01 eV. The first transition at that point whose mean Kane energy is 1 eV or more lies 1.06 eV higher.", "Direct absorption that is under 1 per μm, but can still matter in a thick piece, begins at the least direct gap of 3.47 eV.", "The polarisations' onsets lie close together: their spread, from where one reaches 1 per μm to where all do, is 0.02 eV.", "Up to 10 eV, the mean ε₂, smoothed, has peaks of 6.7 at 4.9 eV, 7.6 at 6.4 eV and 7.7 at 7.5 eV.", "The remaining notes are on the crystal's structure and ground state.", "The crystal lies 8 meV per atom above another structure of this formula, in space group Pa-3."]}, "run_times": {"this_property": ["HSE06 single point with band energies (24 atoms, 54 k-points, bands at 4 k-points): 22 s on 16 vCPUs (AMD EPYC).", "r²SCAN single point with independent-particle optics, 2 runs (24 atoms, 72 k-points): 11 s (1 k-point for the optics, 44 empty bands) and 2.8 min (66 empty bands) on 4 vCPUs (AMD EPYC).", "Together these used 18 vCPU-minutes."]}}